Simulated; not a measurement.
{"formula": "MgAsS3", "space_group": "C2/m", "property": "Bader charges", "method": {"name": "r²SCAN+rVV10, with Bader's analysis of the density", "program": "our DFT code", "known_error": "In our tests on over 100 crystals, our DFT code's and VASP's mean charges of an element differed by 0.01 e in the median, and by about 0.3 e at most, in perchlorates, where our DFT code's match a calculation with all the electrons."}, "notes": ["A Bader charge is not an oxidation state: in a salt it's usually smaller, and in an alloy it also counts how the atoms share the space.", "Our own script averages the atoms' charges, and gives any maximum of the density on a bond between two like atoms of a non-metal or metalloid to those atoms.", "The remaining notes are on the crystal's structure and ground state.", "The gap in r²SCAN+rVV10 is typically 20 to 30% too narrow, by our tests."], "values": {"mean_charges_e": {"Mg": 1.69, "As": 0.94, "S": -0.88}, "mean_basin_volumes_Å3": {"Mg": 5.8, "As": 14.7, "S": 29.5}}, "structure": {"cell": {"a": 6.188, "b": 10.721, "c": 6.894, "beta": 107.61}, "sites": [["Mg", "4g", 0, 0.1672, 0], ["As", "4i", 0.4372, 0, 0.8184], ["S", "4i", 0.2453, 0, 0.2529], ["S", "8j", 0.2565, 0.3296, 0.2528]], "relaxed_in": "r²SCAN+rVV10", "starting_structure": "a calculated one from the Alexandria database"}, "ground_state": {"method": "r²SCAN+rVV10", "program": "our DFT code", "energy_above_hull_meV_per_atom": 66, "magnetic_order": "none"}, "run_times": {"this_property": ["Our DFT code, r²SCAN+rVV10 single point with Bader charges (10 atoms, 180 k-points): 9 s on 16 vCPUs (AMD EPYC)."]}}